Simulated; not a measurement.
{"material": "AuSn₄ with Co on 1 of 4 Au sites and Zn on 6 of 16 Sn sites", "family": "alloyed compounds of solder joints and wire bonds", "design": {"compound": "AuSn4", "pad_additive": "Co", "pad_percent": 10, "solder_additive": "Zn", "solder_percent": 40}, "formula": "Au3CoSn10Zn6", "started_from": "a measured structure of the plain compound (Journal of the Less Common Metals, 1984; Crystallography Open Database 1510307)", "space_group_of_that_start": "Aea2", "method": "r²SCAN, at 0 K, with the cell and atoms relaxed and without spin–orbit coupling", "check_against_measurements": {"summary": "For plain compounds the change of volume passed its check against diffraction, where differences between two missed by 1.6 percentage points (root mean square, 106 crystals), or 2.1 for those of Fe and Co (19). So did an additive's effect on it in alloys without Fe or Co, missing by 0.8 in 10 series. The heat was compared with calorimetry on 52 crystals, and on 11 additions, whose effects it missed by 3.7 kJ for each mole of atoms, against a bar of 2.5, and the energy above rivals is unchecked.", "properties": {"change of volume": {"bar": "missed, with an error in an additive's effect of 1.01 percentage points in alloys with Fe or Co, the only ones that missed, against a bar of 1 and 1.7 for predicting no change", "least_change_taken_as_resolved": "2.2 percentage points"}, "heat of reaction": {"bar": "missed, with an error in a change of 11 kJ for each mole of atoms, against a bar of 8 and 27 for predicting no change", "least_change_taken_as_resolved": "11.1 kJ/mol of atoms"}}}, "warnings": "The compound is in the lowest of the ordered structures that were tried, which isn't always the one that is known, and it may form only when hot or under pressure. Most measured compounds of Cu, Ni, Fe and Co give out more heat than is calculated, so a positive heat needn't mean that one doesn't form. The rivals are the elements and a list of binary compounds, calculated in the same way, with no solid solutions or ternary compounds. Phonons aren't tested.", "volume_change_on_forming_from_the_solid_elements_percent": 3.94, "heat_of_formation_kJ_per_mole_of_atoms": -3.81, "energy_above_its_rivals_kJ_per_mole_of_atoms": 5.98, "rivals_lowest_mixture_by_shares_of_the_atoms": {"Sn": 0.217, "AuSn2": 0.425, "AuZn3": 0.033, "Co2Zn11": 0.325}, "largest_move_of_an_atom_on_relaxing_angstrom": 1.25, "largest_strain_of_the_cells_shape_percent": 5.4, "passes_the_test_of_stability": false, "test_of_stability": "On relaxing, no atom moves by over 0.6 Å and the cell's shape strains by at most 12%. The crystal also lies at most 5 kJ for each mole of atoms above its rivals, or, if the compound without additives already lies above its own rivals, at most 5 kJ more than that.", "volume_cubic_angstrom_per_atom": 22.111, "density_g_per_cm3": 8.371, "structure_before_relaxing": {"cell_angstrom": [[6.4493, 0.0, 0.0], [3.0508, 8.3274, 0.0], [3.0508, -1.1119, 8.2528]], "symbols": ["Au", "Au", "Sn", "Sn", "Zn", "Sn", "Sn", "Zn", "Sn", "Sn", "Au", "Co", "Zn", "Sn", "Sn", "Zn", "Zn", "Sn", "Sn", "Zn"], "fractional_positions": [[0.0, 0.0, 0.0], [0.0, 0.5, -0.0], [0.2416, 0.1913, 0.0274], [0.2416, 0.6879, 0.8518], [0.2416, 0.5274, 0.1913], [0.2416, 0.3518, 0.6879], [0.7182, 0.48695, 0.31815], [0.7182, 0.65395, 0.82275], [0.7182, 0.31815, 0.98695], [0.7182, 0.82275, 0.15395], [-0.0, 0.5, 0.5], [0.0, -0.0, 0.5], [0.2416, 0.6913, 0.5274], [0.2416, 0.1879, 0.3518], [0.2416, 0.0274, 0.6913], [0.2416, 0.8518, 0.1879], [0.7182, 0.98695, 0.81815], [0.7182, 0.15395, 0.32275], [0.7182, 0.81815, 0.48695], [0.7182, 0.32275, 0.65395]]}, "structure_after_relaxing": {"cell_angstrom": [[6.6716, -0.1293, -0.1623], [2.9873, 8.1231, 0.0336], [2.9636, -1.0409, 8.0173]], "symbols": ["Au", "Au", "Sn", "Sn", "Zn", "Sn", "Sn", "Zn", "Sn", "Sn", "Au", "Co", "Zn", "Sn", "Sn", "Zn", "Zn", "Sn", "Sn", "Zn"], "fractional_positions": [[-0.0224, 0.0085, 0.0082], [-0.03112, 0.51113, 0.01232], [0.27778, 0.18281, -0.032], [0.26959, 0.68429, 0.95958], [0.2302, 0.45525, 0.19876], [0.29115, 0.44249, 0.67502], [0.67267, 0.52182, 0.34619], [0.72933, 0.56198, 0.80595], [0.68239, 0.33002, 1.03393], [0.67699, 0.8348, 0.02219], [-0.0127, 0.50344, 0.50303], [-0.00862, 0.00267, 0.50382], [0.22405, 0.7043, 0.41319], [0.25249, 0.17063, 0.39477], [0.25236, -0.09323, 0.66578], [0.22424, 0.92094, 0.20947], [0.74515, 1.0784, 0.79791], [0.72558, 0.12613, 0.34608], [0.73408, 0.83377, 0.60597], [0.76495, 0.3003, 0.61056]]}, "additives_sites": "One ordered arrangement, the lowest that the learned potential PET-MAD found on relaxing candidates. It also gave the starting volume.", "run_times": ["search of arrangements with the learned potential PET-MAD (20 atoms): 116 s on 16 vCPUs (Intel Xeon).", "r²SCAN relaxation of the cell, 2 runs (20 atoms): 4,968 to 5,149 s each on 16 vCPUs (AMD EPYC, Intel Xeon).", "r²SCAN relaxation of the cell (20 atoms): 5,430 s on 60 vCPUs (Intel Xeon).", "r²SCAN bands in the DFT code (20 atoms): 256 s on 16 vCPUs (Intel Xeon)."]}